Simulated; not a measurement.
{"formula": "ZnInGaO4", "space_group": "R3m", "property": "point defect", "of": {"defect": "interstitial Pt"}, "method": {"name": "HSE06 supercell at one k-point, with the atoms relaxed from where r²SCAN left them after a search in PBEsol, and corrected for its size, with r²SCAN's changes of energy in a larger supercell of 175 atoms", "program": "VASP 6.6.1, with our DFT code for the band gap and the permittivities, and pydefect 0.10.1 for the correction", "known_error": "Twelve levels of V to Ni in five semiconductors, none an oxide or halide, lay 0.2 eV too near the valence band on average and up to 0.75; those tests had no larger supercell, no relaxation in the hybrid and no 4d or 5d guest. This method failed a later check on impurities of many sorts, though it would have passed without the cases in Ge. It missed 11 of 52 measured levels, and we allowed at most a fifth. With each missed one put at a band edge, it was off by 17% of the gap on average, and a guess of mid-gap by 24%. That leaves out 54 more, which it hadn't settled or hadn't been run for. Of the 33 in hosts other than Ge it missed 2, and was off by 9%, against that guess's 24%."}, "notes": ["Charges from +4 to +2 were calculated, in a supercell of 63 atoms whose images lie 9.9 Å apart. There, at one mean-value k-point, away from Γ, VASP relaxed 23 defect structures with PBEsol, and then, with r²SCAN, the best at each charge that the defect held. A relaxation stops, often at its first step in the second functional, once it is predicted to gain under 4 meV more in the first or 8 meV in the second, and that gain is counted. One that runs out of steps may have up to 50 meV left. The size correction (after Kumagai and Oba) uses a static permittivity of 9.4 to 13.0 by axis.", "No charge more positive than +4 was calculated, though it may reach one, so a level may be missing. Each charge's spin was chosen at a k-point that splits degenerate levels, and in PBEsol unless another came close there, so a higher one may be the true one. Only its likeliest places were calculated, so a lower one may have been missed. Only the nearest neighbours are listed, so longer bonds may be left out.", "Spin–orbit coupling is left out, though it is strong in the 5d shell of Pt, so any level or spin that involves that shell is less sure.", "The remaining notes are on the crystal's structure and ground state.", "The gap of an oxide of Zn, Cd, In or tetravalent Sn in r²SCAN is often half the real one."], "caution": "Some of these results are doubtful; see the notes after them.", "structure": {"cell": {"a": 3.311, "c": 25.764}, "sites": [["Zn", "3a", 0, 0, 0], ["In", "3a", 0, 0, 0.2157], ["Ga", "3a", 0, 0, 0.4316], ["O", "3a", 0, 0, 0.0977], ["O", "3a", 0, 0, 0.3553], ["O", "3a", 0, 0, 0.5074], ["O", "3a", 0, 0, 0.9235]], "relaxed_in": "r²SCAN", "starting_structure": "a calculated one from the Materials Project"}, "values": {"host_band_gap_eV": 3.03, "stable_charges": null, "transition_levels": [{"charges": "+4/+2", "above_valence_band_eV": 0.99, "below_conduction_band_eV": 2.03}, {"charges": "+2/+1", "above_valence_band_eV": null, "below_conduction_band_eV": null}, {"charges": "+1/0", "above_valence_band_eV": null, "below_conduction_band_eV": null}]}, "ground_state": {"method": "r²SCAN", "program": "our DFT code", "energy_above_hull_meV_per_atom": 22, "magnetic_order": "none"}, "notes_on_the_results": {"notes": ["VASP then relaxed the perfect cell and three of the defect's structures in HSE06, on the same lattice. The perfect cell's atoms moved by up to 0.02 Å, which gained 0.02 eV, and the defect's structures were given the same moves beforehand. The valence-band top is the perfect cell's highest level, moved by r²SCAN's step from its k-point to the true top. The gap of 3.03 eV is HSE06's by our DFT code on r²SCAN's structure, plus the 0.02 eV by which relaxing widened it at the cell's k-point.", "The study in r²SCAN has these doubts. No charge more negative than +2 was calculated. The defect may rearrange again to take more carriers, so which of those are stable isn't known. The hybrid started only from its structures, so a level beside a charge of +1 and 0 isn't settled here either.", "With r²SCAN, VASP also relaxed the states that are stable or nearly so in a larger supercell, of 175 atoms whose images lie 12.8 Å apart, and corrected them likewise. That changed their energies by −0.69 eV at +4, −0.45 eV at +3 and −0.11 eV at +2. HSE06 wasn't run in that cell, and its energies at those charges are given the same changes. A still larger cell might move a level by up to as much again, either way.", "As the Fermi level rises through the gap, the defect's charge seems to go from +4 to +2, then +1, then 0. (+4/+2) lies 0.99 eV above the valence-band top and 2.03 eV below the conduction-band bottom. It takes more than one electron at once (negative U), and there the charge +3 lies 0.29 eV higher. (+2/+1) is shallow: no supercell had that charge, and a hydrogen-like model with a calculated band mass of 0.23 free-electron masses binds it by roughly 0.11 eV. (+1/0) is shallow: no supercell had that charge, and a hydrogen-like model with a calculated band mass of 0.23 free-electron masses binds it by roughly 0.029 eV. No negative state was found to be stable in the gap.", "Counting from the valence-band top, the study from r²SCAN's energies, in HSE06's gap of 3.01 eV on r²SCAN's structure, has (+4/+2) at 1.18 eV; (+2/+1) shallow, about 0.11 eV from the conduction-band bottom by a hydrogen-like model; (+1/0) shallow, about 0.029 eV from the conduction-band bottom by a hydrogen-like model. Not all of that study's levels are settled.", "At a charge of +4, it has 6 O at 2.01 to 2.09 Å. At a charge of +2, it has 4 O at 1.98 to 2.08 Å, and one In atom has moved 1.1 Å away from it.", "The defect's own relaxation in HSE06 gained 0.08 eV at +4, 0.06 eV at +3 and 0.04 eV at +2.", "The following capture's numbers are only for information, and aren't settled, since one of its two states isn't counted as stable. At a charge of +4 the defect can capture an electron from the conduction-band bottom, which frees 1.75 eV. The atoms then move, by 3.5 amu^½ Å in mass-weighted distance, and give 1.46 eV to phonons, so the emission peaks at 0.28 eV. Of that relaxation, 0.27 eV is the correction for the cell's size, mostly for the ions' polarisation beyond it. The motion and its forces are only those within the cell. By the forces that set off that motion, the phonons' mean energy is 45 meV, and so the Huang–Rhys factor is 32. That makes the band 0.61 eV wide at half its height in the cold, and 0.72 eV at 300 K. The two states' parabolas cross 0.01 eV up, which is the classical barrier to capture without light. Any error in HSE06's gap passes into these energies. This capture is at the level (+4/+3), 1.28 eV above the valence-band top and 1.75 eV below the conduction-band bottom. That isn't among the levels above, since the state at a charge of +3 misses being stable by 0.29 eV where it comes nearest. In that state, with one unpaired electron and 57% of the atoms' spin on one Pt, it has 6 O at 2.04 to 2.46 Å and 3 Zn at 2.44 Å.", "Where Pt has a partly filled d or f shell, its levels are less sure, since its starting structures and spins come from semilocal functionals, and a hybrid too can misplace such a shell. No run was made at a charge of +1 and 0, so a deeper state there isn't ruled out. No run was made at a negative charge, since the search stops where PBEsol shows no level of the defect's own for more electrons, so such a state isn't ruled out. No search was made for a distortion that traps its electron on the host's atoms, and one so light is taken to stay free.", "HSE06 often makes so wide a gap too narrow, by a few tenths of an eV or, in the widest, by over 2 eV, so levels may lie further from one edge or both than is given, and one just inside the true gap may be missed.", "This defect has no settled list of stable charges in HSE06 or DD-RSH-CAM, so the functionals aren't compared on those, or on whether it has donor or acceptor levels. The one level that can be compared is (+4/+2): r²SCAN, HSE06 and DD-RSH-CAM put it 39%, 33% and 42% of the way up their gaps, and differ by 9% of the gap. Levels that aren't settled in HSE06 or DD-RSH-CAM are left out of this comparison, and the functionals may differ more on those. These results aren't independent: each hybrid starts from r²SCAN's structures and spins and tries no other charge, and r²SCAN takes HSE06's band edges.", "Across a series of dopants between the atoms in this crystal, r²SCAN, HSE06 and DD-RSH-CAM agree on the trend of the levels that all three give as values. Among 9 dopants, 10 pairs of those levels have the same charges and lie at least 5% of the gap apart in some functional, and all three put 10 of these pairs in the same order. That leaves out any level that one of them doesn't settle, on which they may agree less. On whether a dopant can turn positive, negative, both or neither anywhere in the gap, they agree for 8 of the 9 whose stable charges all three give."]}, "run_times": {"this_property": ["Our DFT code, r²SCAN single point (7 atoms, 121 k-points): 4 s on 4 vCPUs (AMD EPYC).", "Our DFT code, HSE06 single point with band energies (7 atoms, 121 k-points, bands at 3 k-points): 31 s on 16 vCPUs (AMD EPYC).", "Our DFT code, r²SCAN single point with band energies (7 atoms, 432 k-points, bands at 4 k-points): 5 s on 4 vCPUs (AMD EPYC).", "Our DFT code, r²SCAN DFPT Γ-point phonons, permittivity and Born charges with their ground state (7 atoms, 256 k-points, further k-points of its own for the field's response): 15 s on 16 vCPUs (AMD EPYC).", "pydefect, finite-size charge corrections, 34 runs: 2 to 4 s each on 4 vCPUs, summing to 96 s.", "Its runs, timed or not, include those on the perfect crystal, and the semilocal search for the defect's structures."]}}